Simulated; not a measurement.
{"formula": "Ti4Ta2Nb2W", "space_group": "P-1", "property": "relaxed structure and formation energy", "method": {"name": "r²SCAN", "program": "dft", "known_error": "On alloys and other crystals with few anions or none in our tests, it missed measured formation enthalpies by 0.05 eV per atom and volumes by 1.5% on average. Its competing phases and elements may have used any of our builds. Put on one zero, their energies agreed within 0.13 meV per atom in nine of ten, but about one magnetic run in fifty ended in another state."}, "notes": ["A learned potential took the relaxation's first steps, and DFT finished it. No distortion of lower symmetry was looked for, except any that an order of spins or orbitals brings, so the crystal may be unstable against one.", "The values with spin–orbit coupling rest on a further run, with no atom moved. All the others leave it out.", "The hull is built from a list of measured and predicted phases of these elements, in the same method. Most of those were relaxed by a learned potential and then loosely by DFT, which in a few left the potential's cell as it was.", "In our tests the cohesive energies of 22 transition metals missed by 0.4 eV per atom on average, and a compound carries its elements' errors in proportion.", "The states at the Fermi level are averaged over about 0.1 eV.", "A label such as Ti1 counts that element's sites, in the structure's order.", "Our list of phases has no other structure of this formula, so none was compared."], "values": {"formation_energy_eV_per_atom": 0.028, "energy_above_hull_meV_per_atom": 54, "cohesive_energy_eV_per_atom": 6.14, "band_gap_eV": 0.0, "states_at_fermi_level_per_eV_per_atom": 1.36, "unenhanced_sommerfeld_coefficient_mJ_per_K2_per_mol_of_atoms": 3.21, "density_g_per_cm3": 9.82, "volume_Å3_per_atom": 17.34, "magnetic_order": "none", "formation_energy_with_spin_orbit_eV_per_atom": 0.03, "band_gap_with_spin_orbit_eV": 0.0, "states_at_fermi_level_with_spin_orbit_per_eV_per_atom": 1.37, "dimensions_of_bonding": 3, "is_polar": false, "nearest_neighbours_Å": {"Ti–W": 2.66, "Ta–W": 2.73, "Ta–Nb": 2.79}, "neighbours": {"Ti1": "2 W at 2.66 and 3.39 Å, 4 Nb at 2.82 to 3.35 Å, 5 Ti at 2.85 to 3.36 Å and 3 Ta (1 at 2.85, 1 at 2.88 and 1 at 3.09 Å)", "Ti2": "2 W at 2.71 and 3.37 Å, 4 Nb (2 at 2.82 to 2.85 and 2 at 3.22 to 3.36 Å), 3 Ta (1 at 2.85, 1 at 2.92 and 1 at 3.09 Å) and 5 Ti at 2.86 to 3.27 Å", "Ta": "2 W at 2.73 and 3.34 Å, 4 Nb (2 at 2.79 to 2.82 and 2 at 3.26 to 3.37 Å), 2 Ta at 2.83 and 3.28 Å and 6 Ti at 2.85 to 3.09 Å", "Nb": "4 Ta (2 at 2.79 to 2.82 and 2 at 3.26 to 3.37 Å), 1 W at 2.81 Å, 8 Ti at 2.82 to 3.36 Å and 1 Nb at 2.93 Å", "W": "8 Ti (4 at 2.66 to 2.71 and 4 at 3.37 to 3.39 Å), 4 Ta (2 at 2.73 and 2 at 3.34 Å) and 2 Nb at 2.81 Å"}, "lowest_mixture_of_other_formulas": [{"formula": "Ti", "share_of_atoms": 0.444}, {"formula": "Ta2W", "space_group": "I4/mmm", "share_of_atoms": 0.333, "formation_energy_eV_per_atom": -0.079, "structure_is_from": "Alexandria"}, {"formula": "Nb", "share_of_atoms": 0.222}], "energy_above_that_mixture_meV_per_atom": 54}, "structure": {"cell": {"a": 5.401, "b": 5.414, "c": 5.395, "alpha": 95.24, "beta": 94.46, "gamma": 94.45}, "sites": [["Ti", "2i", 0.2212, 0.8942, 0.5831], ["Ti", "2i", 0.422, 0.7748, 0.1019], ["Ta", "2i", 0.1023, 0.4241, 0.7746], ["Nb", "2i", 0.3281, 0.327, 0.3312], ["W", "1a", 0, 0, 0]], "relaxed_in": "r²SCAN", "before_relaxation": {"source": "a calculated one from the Alexandria database", "space_group": "P-1", "cell": {"a": 5.405, "b": 5.419, "c": 5.42, "alpha": 95.18, "beta": 94.66, "gamma": 94.4}, "sites": [["Ti", "2i", 0.2219, 0.8948, 0.5809], ["Ti", "2i", 0.4232, 0.7743, 0.1017], ["Ta", "2i", 0.1034, 0.4256, 0.7743], ["Nb", "2i", 0.3295, 0.3278, 0.3318], ["W", "1a", 0, 0, 0]]}}, "notes_on_the_results": {"notes": ["The formation energy is relative to ω-Ti (lower in r²SCAN than its usual form), bcc Ta, bcc Nb and bcc W.", "No lower state came from starting with parallel or opposed spins."]}, "run_times": {"relaxation_and_ground_state": ["The learned potential PET-MAD, first guess at the structure, which DFT may not use (9 atoms): 16 s on 4 vCPUs (AMD EPYC).", "r²SCAN single point, 2 runs (9 atoms): 19 s (224 k-points, light settings) and 24 s (60 k-points, spin-polarised) on 4 vCPUs (AMD EPYC).", "r²SCAN single point, 19 runs: from 8 s (9 atoms, 250 k-points, light settings) to 42 s (18 atoms, 5×5×5 k-mesh, spin-polarised, light settings) on 16 vCPUs (AMD EPYC), summing to 5.9 min.", "r²SCAN relaxation (9 atoms, 250 k-points, 7 steps): 22 s on 16 vCPUs (AMD EPYC).", "r²SCAN single point with band energies (9 atoms, 320 k-points, bands at 724 k-points): 17 s on 16 vCPUs (AMD EPYC).", "r²SCAN single point with density of states (9 atoms, 126 k-points, 1,008-point k-mesh for the density of states): 16 s on 16 vCPUs (AMD EPYC).", "r²SCAN+SOC single point with density of states (9 atoms, 126 k-points, 1,008-point k-mesh for the density of states): 60 s on 16 vCPUs (AMD EPYC).", "Together these used 2.1 vCPU-hours."]}}